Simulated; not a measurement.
{"formula": "Na3PrTb2Te6", "space_group": "C2/m", "property": "refractive index and optical absorption", "method": {"name": "r²SCAN+rVV10 by independent particles, moved to HSE06's gap, without excitons, local fields, phonons or spin–orbit coupling", "program": "our DFT code", "known_error": "We have no test with 4f electrons held in the core, and in our tests on 54 other crystals with direct gaps over 1.2 eV, it missed the refractive index measured below the gap by 3% on average."}, "notes": ["If p, d or f levels of Te form a band edge, spin–orbit coupling mixes them, which can brighten a weak or forbidden transition, though not one that parity forbids. The 4f electrons of Pr and Tb are held in the core, so every transition from or to them is missing, and the real crystal can absorb light below these onsets.", "The onsets share the error of HSE06's gap. In our tests on six semiconductors with 4f electrons in the core, HSE06's gap was narrower than the measured one, mostly an edge of absorption, by 0.35 eV on average and by up to 0.6.", "Coordinates of k are in the reciprocal axes of the conventional cell.", "The remaining notes are on the crystal's structure and ground state.", "Pr and Tb are calculated as trivalent, with their 4f electrons held in the core, so those moments and levels are left out. Their PAW files are pslibrary's, regenerated with an added f projector that was set by agreement with VASP.", "The gap in r²SCAN+rVV10 is typically 20 to 30% too narrow, by our tests.", "With spin–orbit coupling a gap in r²SCAN+rVV10 is usually too narrow, so it needn't be nearer the real one than the gap without.", "The ground state's values with spin–orbit coupling are our DFT code's without it, plus the changes that VASP finds in r²SCAN, since our DFT code can't add it with our PAW files that hold 4f electrons in the core."], "caution": "Some of these results are doubtful; see the notes after them.", "structure": {"cell": {"a": 7.71, "b": 13.359, "c": 7.864, "beta": 109.1}, "sites": [["Na", "2a", 0, 0, 0], ["Na", "4g", 0, 0.3363, 0], ["Pr", "2d", 0, 0.5, 0.5], ["Tb", "4h", 0, 0.1671, 0.5], ["Te", "4i", 0.2376, 0, 0.7389], ["Te", "8j", 0.2508, 0.3291, 0.7392]], "relaxed_in": "r²SCAN+rVV10", "starting_structure": "a calculated one from the Alexandria database"}, "values": {"refractive_index_at_long_wavelengths": 2.64, "electronic_permittivity": 6.95, "refractive_index_at_589_nm": 3.0, "refractive_index_at_589_nm_by_polarisation": {"perpendicular to the ab plane": 2.78, "along b": 3.11, "along a": 3.11}, "birefringence_at_long_wavelengths": 0.177, "birefringence_at_589_nm": 0.329, "abbe_number": null, "onset_of_direct_absorption_at_1_per_μm_eV": 2.75, "onset_above_band_gap_eV": 1.01, "onset_of_direct_absorption_at_10_per_μm_eV": 2.83, "direct_absorption_at_589_nm_per_μm": 0, "efficiency_of_an_ideal_solar_cell_0.5_μm_thick_by_direct_absorption_percent": 5.2}, "ground_state": {"method": "r²SCAN+rVV10", "program": "our DFT code", "energy_above_hull_meV_per_atom": 2, "magnetic_order_without_4f_moments": "none"}, "notes_on_the_results": {"notes": ["Every transition is moved up by 0.37 eV, which makes the least direct gap 2.34 eV, as in HSE06. The band gap in HSE06 is 1.73 eV, and without phonons nothing is absorbed between the two.", "The transition across r²SCAN+rVV10's least direct gap, at a point near k = (0, 0.79, 0), is forbidden or nearly so: its Kane energy 2|p|²/m is under 0.01 eV. The first transition at that point whose mean Kane energy is 1 eV or more lies 0.64 eV higher.", "Direct absorption that is under 1 per μm, but can still matter in a thick piece, begins at the least direct gap of 2.34 eV.", "The polarisations' onsets lie close together: their spread, from where one reaches 1 per μm to where all do, is 0.08 eV.", "Up to 9 eV, the mean ε₂, smoothed by 0.1 eV, has peaks of 15 at 3.1 eV and 11 at 5.3 eV.", "The mean index rises by 0.5063 from 656 to 486 nm, for an Abbe number of 4.0, which doesn't count, since the crystal absorbs at or near those wavelengths.", "Sunlight (AM1.5G) offers 21.5 mA/cm² above the band gap of 1.73 eV, of which a film 500 nm thick on a mirror, with no reflection at its front, absorbs 4.1 by direct transitions. With only the radiative loss of a perfect absorber with that gap, a film's efficiency would be 5.2%. With so indirect a gap a real film also absorbs with a phonon's help, as silicon does, and could be far more efficient.", "Spin–orbit coupling, which is left out, narrows the least direct gap by an estimated 0.13 eV, and may move the onsets by as much. A solar cell's efficiency could be far from this one.", "The remaining notes are on the crystal's structure and ground state.", "The ground state's band edges weren't searched for again with spin–orbit coupling, so its gap with that may be too wide."]}, "run_times": {"this_property": ["Our DFT code, HSE06 single point with band energies (12 atoms, 36 k-points, bands at 5 k-points): 4.3 min on 16 vCPUs (Intel Xeon).", "Our DFT code, r²SCAN+rVV10 single point with independent-particle optics (12 atoms, 45 k-points, 160 bands, k·p interpolation between the k-points): 98 s on 4 vCPUs (AMD EPYC).", "Our DFT code, r²SCAN+rVV10 single point with independent-particle optics (12 atoms, 45 k-points, 1 k-point for the optics, 39 empty bands): 35 s on 4 vCPUs (AMD EPYC).", "Together these used 77 vCPU-minutes."]}}